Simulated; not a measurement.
{"series": "Capture at the (-1/-2) level of Zn_Si in silicon, alone and with a neighbouring defect", "what_changes": "the neighbour", "about": "These values are gathered from the members' own records, and the series may have further members that aren't given here. A pair of members is compared in the methods that have both. The methods disagree on it if two put it in opposite orders, each by more than any stated margin, and it's otherwise too close to tell if one is within that margin. Signs are counted likewise. A percentage is null where the mean size is within the margin. Agreement between methods doesn't show that they're right.", "quantities": [{"quantity": "the level above the valence band, in eV", "methods_and_checks": ["DFT, in supercells of 120 to 224 sites, with the screened hybrid HSE06, r²SCAN with 1/ε∞ of exact exchange (DD-r²SCAN), the middle-range hybrid HISS and plain r²SCAN. Each has its own band edges and its own curves, along the line between the two charges' minima. A small v is a vacancy. HSE06's levels passed their lab check, missing 55 measured ones, mostly in Si, Ge and GaN, by 0.13 eV on average (10% of the gap), while HISS's and r²SCAN's failed it. HSE06's differences within a host missed by 0.14 eV, nearly their own mean size, its only three in oxides were about 0.4 eV too shallow, and no gate oxide or silicon nitride was checked."], "members": [{"member": "Zn_Si", "note": "Its own record has further notes.", "HSE06": 0.64, "DD-r²SCAN": 0.63, "HISS": 0.83, "r²SCAN": 0.46}, {"member": "Zn_Si–v_Si", "note": "Its own record has further notes. In Zn_Si–v_Si(-1), Zn has left its site. In Zn_Si–v_Si(-2), Zn has left its site. It's outside the gap in r²SCAN.", "HSE06": 0.96, "r²SCAN": 0.82}, {"member": "B_Si–Zn_Si", "note": "Its own record has further notes.", "HSE06": 0.83, "HISS": 1.08, "r²SCAN": 0.57}, {"member": "C_Si–Zn_Si", "note": "Its own record has further notes.", "HSE06": 0.67, "DD-r²SCAN": 0.66, "HISS": 0.86, "r²SCAN": 0.48}, {"member": "Zn_Si–O_i", "note": "Its own record has further notes.", "HSE06": 0.97, "DD-r²SCAN": 0.94, "HISS": 1.18, "r²SCAN": 0.73}, {"member": "Zn_Si–Zn_Si", "note": "Its own record has further notes.", "HSE06": 0.57, "DD-r²SCAN": 0.58, "HISS": 0.66, "r²SCAN": 0.47}, {"member": "Ge_Si–Zn_Si", "note": "Its own record has further notes.", "HSE06": 0.68, "DD-r²SCAN": 0.67, "HISS": 0.86, "r²SCAN": 0.48}, {"member": "Sn_Si–Zn_Si", "HSE06": 0.94, "DD-r²SCAN": 0.92, "HISS": 1.12, "r²SCAN": 0.73}]}, {"quantity": "the mean of the two charges' relaxation energies, in eV", "methods_and_checks": ["DFT, in supercells of 120 to 224 sites, with the screened hybrid HSE06, r²SCAN with 1/ε∞ of exact exchange (DD-r²SCAN), the middle-range hybrid HISS and plain r²SCAN. Each has its own band edges and its own curves, along the line between the two charges' minima. A small v is a vacancy. These missed their lab check: 20 in HSE06, mostly in GaN, were too large by 0.17 eV on average (53% of their mean), as an offset and not a factor, though changes within a host were good to 28%."], "members": [{"member": "Zn_Si", "note": "Its own record has further notes. r²SCAN's rests on an extended curve.", "DD-r²SCAN": 0.12, "HISS": 0.2, "r²SCAN": 0.06}, {"member": "Zn_Si–v_Si", "note": "Its own record has further notes. In Zn_Si–v_Si(-1), Zn has left its site. In Zn_Si–v_Si(-2), Zn has left its site. r²SCAN's rests on an extended curve.", "HSE06": 0.04, "r²SCAN": 0.02}, {"member": "B_Si–Zn_Si", "note": "Its own record has further notes.", "HSE06": 0.26, "DD-r²SCAN": 0.25, "HISS": 0.32, "r²SCAN": 0.2}, {"member": "C_Si–Zn_Si", "note": "Its own record has further notes.", "HSE06": 0.16, "HISS": 0.22, "r²SCAN": 0.08}, {"member": "Zn_Si–O_i", "note": "Its own record has further notes.", "HSE06": 0.32, "DD-r²SCAN": 0.31, "HISS": 0.36, "r²SCAN": 0.26}, {"member": "Zn_Si–Zn_Si", "note": "Its own record has further notes.", "HSE06": 0.05, "DD-r²SCAN": 0.04, "HISS": 0.07, "r²SCAN": 0.02}, {"member": "Ge_Si–Zn_Si", "note": "Its own record has further notes.", "HSE06": 0.16, "HISS": 0.21, "r²SCAN": 0.06}, {"member": "Sn_Si–Zn_Si", "HISS": 0.16}]}, {"quantity": "the classical barrier to capturing an electron, in eV, where the level is in the gap and the curves give one under 2.5", "methods_and_checks": ["DFT, in supercells of 120 to 224 sites, with the screened hybrid HSE06, r²SCAN with 1/ε∞ of exact exchange (DD-r²SCAN), the middle-range hybrid HISS and plain r²SCAN. Each has its own band edges and its own curves, along the line between the two charges' minima. A small v is a vacancy. These missed their lab check: half of 16 in HSE06 were 0.12 to 2.3 eV where the measured activation energy is under 0.09, so a high one doesn't show that the real capture is slow."], "members": [{"member": "Zn_Si", "note": "Its own record has further notes."}, {"member": "Zn_Si–v_Si", "note": "Its own record has further notes. In Zn_Si–v_Si(-1), Zn has left its site. In Zn_Si–v_Si(-2), Zn has left its site."}, {"member": "B_Si–Zn_Si", "note": "Its own record has further notes.", "HSE06": 0.0, "DD-r²SCAN": 0.03, "HISS": 0.01, "r²SCAN": 0.0}, {"member": "C_Si–Zn_Si", "note": "Its own record has further notes.", "HSE06": 0.12, "DD-r²SCAN": 0.15, "r²SCAN": 0.07}, {"member": "Zn_Si–O_i", "note": "Its own record has further notes.", "HSE06": 0.06, "DD-r²SCAN": 0.04, "HISS": 0.03}, {"member": "Zn_Si–Zn_Si", "note": "Its own record has further notes. r²SCAN's rests on an extended curve."}, {"member": "Ge_Si–Zn_Si", "note": "Its own record has further notes.", "HSE06": 0.09, "r²SCAN": 0.09}, {"member": "Sn_Si–Zn_Si", "HSE06": 0.01, "DD-r²SCAN": 0.01, "HISS": 0.03, "r²SCAN": 0.01}]}, {"quantity": "the classical barrier to capturing a hole, in eV, where the level is in the gap and the curves give one under 2.5", "methods_and_checks": ["DFT, in supercells of 120 to 224 sites, with the screened hybrid HSE06, r²SCAN with 1/ε∞ of exact exchange (DD-r²SCAN), the middle-range hybrid HISS and plain r²SCAN. Each has its own band edges and its own curves, along the line between the two charges' minima. A small v is a vacancy. These missed their lab check: half of 16 in HSE06 were 0.12 to 2.3 eV where the measured activation energy is under 0.09, so a high one doesn't show that the real capture is slow."], "members": [{"member": "Zn_Si", "note": "Its own record has further notes. HSE06's, DD-r²SCAN's and HISS's rest on an extended curve."}, {"member": "Zn_Si–v_Si", "note": "Its own record has further notes. In Zn_Si–v_Si(-1), Zn has left its site. In Zn_Si–v_Si(-2), Zn has left its site. HSE06's is over 2.5."}, {"member": "B_Si–Zn_Si", "note": "Its own record has further notes. HSE06's is not found, as the level stops moving."}, {"member": "C_Si–Zn_Si", "note": "Its own record has further notes. HSE06's is 0.6 to 1.4, by where the extension begins. DD-r²SCAN's and HISS's rest on an extended curve. In HSE06 the range of the hole's barrier includes an extension from a point at which two orbitals seem to mix, which tends to be too high."}, {"member": "Zn_Si–O_i", "note": "Its own record has further notes. HSE06's, DD-r²SCAN's and HISS's rest on an extended curve."}, {"member": "Zn_Si–Zn_Si", "note": "Its own record has further notes. HSE06's is not found, as the level stops moving. HISS's rests on an extended curve."}, {"member": "Ge_Si–Zn_Si", "note": "Its own record has further notes. HSE06's is 0.6 to 1.9, by where the extension begins. DD-r²SCAN's and HISS's rest on an extended curve. In HSE06 the range of the hole's barrier includes an extension from a point at which two orbitals seem to mix, which tends to be too high."}, {"member": "Sn_Si–Zn_Si", "note": "HSE06's, DD-r²SCAN's, HISS's and r²SCAN's rest on an extended curve."}]}]}